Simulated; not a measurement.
{"defect": "a dangling bond on Ge, backed by two Ge and one Si", "passivant": "OH", "place": "0.5 Å into the Si₀.₂₅Ge₀.₇₅ from interface 2, relaxed Si₀.₂₅Ge₀.₇₅(001) under SiO₂", "stack": "SiO₂ on relaxed Si₀.₂₅Ge₀.₇₅(001)", "series": ["one dangling bond's passivants (at H112, a dangling bond on Ge, backed by two Ge and one Si) in a stack of SiO₂ on relaxed Si₀.₂₅Ge₀.₇₅(001), by the passivant", "OH on the dangling bonds in a stack of SiO₂ on relaxed Si₀.₂₅Ge₀.₇₅(001)"], "model": "The clean cell has 212 atoms and is 11.2 × 11.2 Å in the plane. It repeats 18 Å of Si₀.₂₅Ge₀.₇₅ and 12 Å of amorphous SiO₂, with no vacuum. In the plane the Si₀.₂₅Ge₀.₇₅ has r²SCAN's lattice constant (a = 5.611 Å). The alloy is ordered, but its atoms that bond to the film's anions are all Si, and those that bear H are Ge. Its band edges are those of a 16-atom cell of another order, which in r²SCAN lay within 0.06 eV (about 10% of the gap) of the mean of six random 64-atom ones. The film is one small, fully bonded network of about 2.2 g/cm³, which stands in for the glass. The channel's atoms with one, two and three bonds to O number 5, 2 and 1 at interface 1, and 4, 3 and 2 at interface 2. The cell has the bonds of a model of SiO₂ on relaxed Si₀.₅Ge₀.₅(001). That is one of 48 networks that were annealed by switching bonds under a model of springs, with four H atoms on chosen sorts of site. The learned potential PET-MAD relaxed the lowest, and r²SCAN chose among eight for a low energy, a clean gap, a small field in the channel and a usual density. The cell was aged until 47 anneals and pushes with PET-MAD proposed nothing that r²SCAN put 0.01 eV lower. r²SCAN then relaxed its atoms and its period. A real interface has many local structures, and this is only one. The alloy's order has two planes of pure Ge and two of half Ge in turn, which a trend with depth will follow.", "method": "Plane-wave PAW DFT in our DFT code, with waves that fade out about a cutoff of 510 eV and end at 561, the one k-point (¼, ¼, ¼) and 0.01 eV of Gaussian smearing. The meta-GGA r²SCAN and the screened hybrid HSE06 each relaxed all the atoms, at a fixed lattice. The learned potential PET-MAD, which knows no charge, relaxed 10 starts of the bare defect and 50 with the passivant, and proposed their forms. Rough neutral single points, and then the relaxed states' orbitals, suggested which charges could be stable with the Fermi level between about -1.6 and 2.5 eV on HSE06's scale below. No charge past ±4 was tried, nor past ±2 in a cell that differs from the clean one only by an O atom or an added H. r²SCAN relaxed the likeliest forms, and any that were built by rule, with the charge +1, 0 or −1 when bare and 0 with the passivant. In each charge that the passivated one held, it also relaxed any new form among the lowest two that another learned potential found from those forms and 32 or more distortions. For the passivated defect that search had two rounds, whose starts and forms are counted together, repeats included. The second had more and other distortions, and handed up to twice as many forms to r²SCAN. HSE06 relaxed the lowest of them, and further starts. Each charge's lowest state was then solved again with a free spin and a search for lower electronic states. A charge counts only if it stays at the defect, and its periodic images are removed by this study's own solution of Komsa and Pasquarello's model for layered dielectrics. The single points are only of the charges that HSE06 holds. So small a cell can't show a shallow level. A layer's band edges are calculated apart, in the same functional on a k-mesh, and lined up by the potential at its inner atoms. They are the bulk material's, and lack a thin layer's confinement, though a monolayer's are those of the lone sheet. A crystal's have r²SCAN's shift from spin–orbit coupling, which nothing else has, and a glass's lie in the tails of its bands. No energy has vibrations or temperature.", "known_errors": "Against 10 measured activation energies of H₂'s reaction with dangling bonds and of the H's loss, with zero-point terms, HSE06 was 0.35 eV off on average (16% of their size). That missed our marks, but beat predicting no change between like cases. The others' mean misses were: HISS 0.36 eV (17%), r²SCAN 0.39 eV (18%). At the Si and Ge of a channel, its barriers counted from H₂ in the gas were on average 0.33 eV too low (21%), and its energies to free an H atom 0.48 eV too high (18%). Some of the measured barriers count from H₂ dissolved in the oxide, which could move that first error by 0.1 eV (6%) either way. Those are all in Si, SiGe, SiC or SiO₂, and no other material's, passivant's or step's energy was checked. r²SCAN's anharmonic X–H stretches were on average 2.6% from 12 measured ones, some of them on free surfaces. That failed our check, as it did no better between like cases than predicting no change. Against 10 measured levels of dangling bonds at Si and SiC under SiO₂, HSE06 was 0.58 eV off on average (28% of the gap). That failed our check, as it did no better between like cases than predicting no change. On Si its +1/0 levels were on average 0.31 eV too low (28%), and its 0/−1 levels 0.13 eV too high (12%). On SiC those of a C adatom over a second-layer C, which may not be the measured centre, were 2.01 eV too high (62%). Against 46 measured levels of main-group defects in bulk crystals, placed in the middle of such stacks' channels, HSE06 gave a value for 43, and was 0.13 eV off on average (7% of the gap). That missed our marks, but beat predicting no change between like cases. Against 24 measured levels of transition metals placed likewise, HSE06 was 0.18 eV off on average (13% of the gap). That passed our check. Against 9 measured levels in insulators, which are less surely assigned, HSE06 gave a value for 7, and was 0.54 eV off on average (8% of the insulator's calculated gap), mostly too low. That missed our marks, but beat predicting no change between like cases. Against 36 measured valence offsets at insulators, HSE06 was 0.73 eV off on average (36% of their size), mostly too low. That missed our marks, but beat predicting no change between like cases. HSE06's isotropic hyperfine couplings were a median of 22% from 9 measured ones. That missed our marks, but beat predicting no change between like cases. This stack's HSE06 barrier for electrons from Si₀.₂₅Ge₀.₇₅ into amorphous SiO₂, as a mean over its interfaces, is 0.81 eV (26%) under one laboratory's measurement. A 4×4 k-mesh moved r²SCAN's formation energies of seven defects by up to 0.03 eV (about 1%) in a stack on Si that is 12 Å wide, and a Si vacancy's by 0.18 eV (about 5%) in one of 11 Å. The search for forms had one round unless the method says two, and it can miss a lower one, above all in a glass. After one round, a harder search put some charge over 0.1 eV lower in r²SCAN in 18 of 70 random defects, by 0.55 eV on average (19% of those formation energies) and up to 1.3. After two, a third round did so in 8 of 50 others, by 0.47 eV on average (23% of those formation energies) and up to 1.0. A state with fewer than two unpaired electrons had our DFT code's light search for lower electronic states, and its standard one lowered none of 180 such states. In 139 defects, VASP's r²SCAN levels on the same structures differed by 0.02 eV on average (0.8% of the first layer's HSE06 gap). In 73 cases drawn at random, a wider search from another seed found a passivated form over 0.1 eV lower in r²SCAN for 21, by up to 3.44 eV (74% of its binding energy). In 69 cases, VASP's r²SCAN binding energy on the same structures differed by 0.03 eV on average (0.5%).", "notes": ["The stack was built round an H atom at this site, so a larger passivant may have less room than one that was there as the insulator grew.", "In each charge the search preferred forms in which the passivant stays as a cap on that atom. One with other bonds can be lower.", "Bare: At a level outside the gap of Si₀.₂₅Ge₀.₇₅, one of the two charges would in time give its carrier to those bands. It stays at the defect here, since this thin cell's gap is wider or its own atoms hold it.", "With the passivant: No other charge was run, as no form had an orbital at the defect that could take one in that range. This cell can't show a shallow level.", "With the passivant: The defect may have further levels in its own layer's wider gap, since a charge whose orbital lies in the bands of Si₀.₂₅Ge₀.₇₅ can't be kept on it here."], "conventions": "Edges, levels and orbitals count from each functional's own valence edge of Si₀.₂₅Ge₀.₇₅, where that layer comes nearest to the bare defect. A built-in field makes that edge vary with depth, which moves any energy that changes the charge. A binding energy is what it takes to remove the passivant, and a reaction energy is negative where passivation gives energy off. An energy at an edge or at mid-gap has the Fermi level there in Si₀.₂₅Ge₀.₇₅, and each defect in its lowest held charge. Atoms keep their numbers in the clean stack, added ones follow those, and z runs across the layers. Each near atom is at its periodic image nearest the defect, so a bond may cross the cell's edge. An IAO charge is an atom's charge in our DFT code's intrinsic atomic orbitals.", "band_edges_eV": {"HSE06": {"Si₀.₂₅Ge₀.₇₅": {"valence": 0.0, "conduction": 0.83}, "amorphous SiO₂": {"valence": -4.38, "conduction": 3.09}}, "HISS": {"Si₀.₂₅Ge₀.₇₅": {"valence": 0.0, "conduction": 1.11}, "amorphous SiO₂": {"valence": -4.92, "conduction": 3.62}}, "TASK": {"Si₀.₂₅Ge₀.₇₅": {"valence": 0.0, "conduction": 0.82}, "amorphous SiO₂": {"valence": -4.14, "conduction": 4.36}}, "r²SCAN": {"Si₀.₂₅Ge₀.₇₅": {"valence": 0.0, "conduction": 0.48}, "amorphous SiO₂": {"valence": -3.74, "conduction": 2.62}}, "G₀W₀ from HSE06, in the bulk crystal, on HSE06's scale, with no like correction to the defect's levels": {"known_error": "G₀W₀'s edges aren't shown to be better than the hybrids'. It has no vertex terms or vibrations, its gap of Si is 1.41 eV, or 26% over the 1.12 measured at room temperature, and a start from r²SCAN made seven crystals' gaps 6 to 15% narrower.", "Si₀.₂₅Ge₀.₇₅": {"valence": -0.53, "conduction": 0.48}}}, "binding_energy_eV": {"against a free OH radical": {"with both in charge 0": {"HSE06": 3.69, "HISS": 3.75, "r²SCAN": 3.77}, "at the valence edge": {"HSE06": 3.69, "HISS": 3.75, "r²SCAN": 3.77}, "at mid-gap": {"HSE06": 3.61, "HISS": 3.75, "r²SCAN": 3.67}, "at the conduction edge": {"HSE06": 3.2, "HISS": 3.27, "r²SCAN": 3.44}}}, "reaction_energy_at_mid-gap_eV": {"exchanging atoms with O₂ molecules and H₂ molecules": {"HSE06": -3.22, "HISS": -3.52, "r²SCAN": -3.22}, "from H₂O, giving off 1/2 H₂": {"HSE06": -0.61, "HISS": -0.76, "r²SCAN": -0.74}}, "effect on the gap of Si₀.₂₅Ge₀.₇₅": {"bare, it has a deep level in the gap; with the passivant, it is neutral across the gap": ["HSE06", "HISS", "r²SCAN"]}, "lowest_held_charges_as_the_Fermi_level_rises_through_that_gap": {"bare": {"HSE06": ["0", "−1"], "HISS": ["0", "−1"], "TASK": ["0", "−1"], "r²SCAN": ["0", "−1"]}, "passivated": {"HSE06": ["0"], "HISS": ["0"], "r²SCAN": ["0"]}}, "charge_transition_levels_eV": {"bare": {"+1/0": {"HSE06": -0.4, "HISS": -0.32, "TASK": -0.7, "r²SCAN": -0.54}, "0/−1": {"HSE06": 0.34, "HISS": 0.63, "TASK": 0.22, "r²SCAN": 0.14}}, "passivated": "No deep level was found."}, "agreement_of_the_functionals": {"spread_of_the_binding_energy_at_mid-gap": "0.14 eV, or 4% of HSE06's binding energy", "all_give_the_reaction_with_the_elements_one_sign": true, "all_give_one_effect_on_the_gap": true}, "bare_at_mid-gap_in_HSE06": [{"charge": "−1", "net_spin_moment_mu_B": 0, "atoms": [{"atom": "Ge5", "bonds_angstrom": {"Si4": 2.504, "Ge14": 2.541, "Ge13": 2.561}, "bond_angles_degrees": [90.0, 99.8, 100.4], "iao_charge": -0.24, "iao_charge_in_the_clean_stack": -0.03}], "largest_move_of_a_host_atom_angstrom": {"within 5 Å": 0.46, "beyond": 0.04}, "localised_orbitals": [{"eV": -0.07, "spin": "both", "filling": 1.0, "share_on_the_near_atoms": 0.71, "largest_shares": {"Ge5": 0.34, "Si4": 0.07, "Ge13": 0.07}}], "included_correction_for_periodic_images_eV": 0.04}], "passivated_in_HSE06": [{"charge": "0", "net_spin_moment_mu_B": 0, "atoms": [{"atom": "O213", "bonds_angstrom": {"H214": 0.962, "Ge5": 1.775}, "bond_angles_degrees": [110.5], "iao_charge": -0.78}, {"atom": "H214", "bonds_angstrom": {"O213": 0.962}, "iao_charge": 0.38}, {"atom": "Ge5", "bonds_angstrom": {"O213": 1.775, "Si4": 2.44, "Ge14": 2.473, "Ge13": 2.507}, "bond_angles_degrees": [100.6, 101.1, 110.0, 112.4, 113.4, 120.0], "iao_charge": 0.41, "iao_charge_in_the_clean_stack": -0.03}], "new_bonds_angstrom": {"Ge5–O213": 1.78, "O213–H214": 0.96}, "largest_move_of_a_host_atom_angstrom": {"within 5 Å": 0.11, "beyond": 0.06}, "included_correction_for_periodic_images_eV": 0.0, "near_atoms_angstrom": {"O213": [0.03, -0.1, -0.56], "H214": [0.7, 0.59, -0.45], "Ge5": [-0.73, -0.48, 1.0], "O157": [1.18, 2.33, 0.23], "Ge14": [0.95, -1.42, 2.56], "Si4": [-2.41, -2.11, 0.29], "O161": [-0.67, 2.68, -1.69], "Ge13": [-1.71, 1.35, 2.4], "Si126": [0.6, 3.32, -0.95], "O191": [-2.47, -2.27, -1.34], "O207": [2.02, -3.05, -0.03], "Si8": [2.68, -2.46, 1.34], "Si6": [2.23, 2.92, 1.38], "O144": [3.72, -1.28, 0.87], "O175": [3.47, 1.4, -1.86], "O111": [-2.07, -3.54, 0.97], "O110": [-3.84, -1.7, 0.95], "O148": [1.78, 3.45, -2.04], "Ge23": [-0.36, -3.0, 3.84], "Ge18": [-3.22, 0.02, 3.81], "Si131": [3.27, 2.93, -2.4]}}], "hydrogen's_vibrations_in_r²SCAN": {"charge": "0", "stretches_with_only_that_bond's_atoms_moving_per_cm": [{"bond": "O213–H214", "length_angstrom": 0.965, "with_H": {"harmonic": 3735, "anharmonic_fundamental": 3541}, "with_D": {"harmonic": 2719, "anharmonic_fundamental": 2616}}]}, "higher_forms_with_the_passivant": {"charge 0": {"r²SCAN": [{"eV_higher": 0.11, "net_spin_moment_mu_B": 0, "new_bonds_angstrom": {"Ge5–O213": 1.79, "O213–H214": 0.96}}]}}, "run_times": ["r²SCAN relaxation in our DFT code, 6 runs (211 to 212 atoms): 55 to 160 s each on 16 vCPUs (AMD EPYC).", "search of the defect's forms with the learned potential PET-MAD, 3 runs (211 to 213 atoms): 221 to 349 s each on 16 vCPUs (AMD EPYC, Intel Xeon).", "r²SCAN single point with a search for lower states in our DFT code, 4 runs (211 to 212 atoms): 132 to 423 s each on 16 vCPUs (AMD EPYC).", "r²SCAN rough single points on the proposed forms in our DFT code, 4 runs (211 to 213 atoms): 22 to 153 s each on 16 vCPUs (AMD EPYC, AMD EPYC 9755, Intel Xeon).", "HSE06 relaxation in our DFT code (212 atoms): 328 s on 16 vCPUs (AMD EPYC).", "HSE06 single point with a search for lower states in our DFT code, 4 runs (211 to 212 atoms): 38 to 40 s each on one H200.", "HSE06 relaxation in our DFT code, 3 runs (211 atoms): 15 to 27 s each on one H200.", "HISS single point with a search for lower states in our DFT code, 3 runs (211 atoms): 54 to 59 s each on one H200.", "HISS single point with a search for lower states in our DFT code, 2 runs (212 to 213 atoms): 52 to 64 s each on one H100.", "TASK single point with a search for lower states in our DFT code, 4 runs (211 to 212 atoms): 133 to 445 s each on 16 vCPUs (AMD EPYC).", "r²SCAN relaxation in our DFT code, 5 runs (213 atoms): 11 to 13 s each on one H100.", "relaxations with a learned potential, and not DFT, 2 runs (213 atoms): 5 to 7 s each on one shared H100.", "r²SCAN single point with a search for lower states in our DFT code (213 atoms): 12 s on one H100.", "HSE06 relaxation in our DFT code (213 atoms): 16 s on one H100.", "HSE06 single point with a search for lower states in our DFT code (213 atoms): 38 s on one H100.", "r²SCAN displacements of hydrogen in our DFT code (213 atoms): 556 s on 16 vCPUs (AMD EPYC 9755)."]}